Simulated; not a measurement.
{"formula": "C22H10Cl6", "space_group": "P-1", "property": "electric field gradients and quadrupole couplings", "method": {"name": "r²SCAN+rVV10", "program": "dft", "known_error": "In our tests on 74 crystals, 83 quadrupole couplings of various elements lay typically 10% from the measured ones, and within 25% four times in five, though small ones can be far off."}, "notes": ["The gradients are for atoms at rest. Vzz is the tensor's principal value of largest size. A coupling is the size of eQVzz/h, for the isotope's tabulated quadrupole moment Q (Stone, IAEA, INDC(NDS)-0833, 2021). A site's number counts its element's sites in the structure's order.", "Our tests had no ²H. Where water or a CH₃, NH₃ or NH₄ group turns, a measured coupling is an average, and can be far smaller.", "The remaining notes are on the crystal's structure and ground state.", "In a crystal of molecules, the gap in r²SCAN+rVV10 was typically 35 to 45% narrower than by G₀W₀ in our tests."], "values": {"sites": {"C1": {"Vzz_1e21_V_per_m2": 2.68, "asymmetry": 0.41}, "C2": {"Vzz_1e21_V_per_m2": 2.51, "asymmetry": 0.73}, "C3": {"Vzz_1e21_V_per_m2": 2.5, "asymmetry": 0.74}, "C4": {"Vzz_1e21_V_per_m2": 2.63, "asymmetry": 0.01}, "C5": {"Vzz_1e21_V_per_m2": 2.52, "asymmetry": 0.72}, "C6": {"Vzz_1e21_V_per_m2": 2.85, "asymmetry": 0.15}, "C7": {"Vzz_1e21_V_per_m2": 2.83, "asymmetry": 0.34}, "C8": {"Vzz_1e21_V_per_m2": 2.84, "asymmetry": 0.14}, "C9": {"Vzz_1e21_V_per_m2": 2.77, "asymmetry": 0.16}, "C10": {"Vzz_1e21_V_per_m2": 2.67, "asymmetry": 0.24}, "C11": {"Vzz_1e21_V_per_m2": 2.98, "asymmetry": 0.13}, "C12": {"Vzz_1e21_V_per_m2": 2.79, "asymmetry": 0.16}, "C13": {"Vzz_1e21_V_per_m2": 3.02, "asymmetry": 0.1}, "C14": {"Vzz_1e21_V_per_m2": 2.68, "asymmetry": 0.42}, "C15": {"Vzz_1e21_V_per_m2": 2.52, "asymmetry": 0.73}, "C16": {"Vzz_1e21_V_per_m2": 2.82, "asymmetry": 0.16}, "C17": {"Vzz_1e21_V_per_m2": 2.46, "asymmetry": 0.75}, "C18": {"Vzz_1e21_V_per_m2": 2.83, "asymmetry": 0.34}, "C19": {"Vzz_1e21_V_per_m2": 2.74, "asymmetry": 0.19}, "C20": {"Vzz_1e21_V_per_m2": 2.64, "asymmetry": 0.02}, "C21": {"Vzz_1e21_V_per_m2": 2.51, "asymmetry": 0.73}, "C22": {"Vzz_1e21_V_per_m2": 2.85, "asymmetry": 0.16}, "H1": {"Vzz_1e21_V_per_m2": 2.86, "asymmetry": 0.07, "isotope": "2H", "quadrupole_coupling_size_MHz": 0.198, "highest_NQR_line_MHz": 0.152}, "H2": {"Vzz_1e21_V_per_m2": 2.86, "asymmetry": 0.07, "isotope": "2H", "quadrupole_coupling_size_MHz": 0.197, "highest_NQR_line_MHz": 0.151}, "H3": {"Vzz_1e21_V_per_m2": 2.85, "asymmetry": 0.07, "isotope": "2H", "quadrupole_coupling_size_MHz": 0.197, "highest_NQR_line_MHz": 0.151}, "H4": {"Vzz_1e21_V_per_m2": 2.89, "asymmetry": 0.07, "isotope": "2H", "quadrupole_coupling_size_MHz": 0.2, "highest_NQR_line_MHz": 0.153}, "H5": {"Vzz_1e21_V_per_m2": 2.9, "asymmetry": 0.05, "isotope": "2H", "quadrupole_coupling_size_MHz": 0.2, "highest_NQR_line_MHz": 0.153}, "H6": {"Vzz_1e21_V_per_m2": 2.85, "asymmetry": 0.07, "isotope": "2H", "quadrupole_coupling_size_MHz": 0.197, "highest_NQR_line_MHz": 0.151}, "H7": {"Vzz_1e21_V_per_m2": 2.89, "asymmetry": 0.06, "isotope": "2H", "quadrupole_coupling_size_MHz": 0.2, "highest_NQR_line_MHz": 0.153}, "H8": {"Vzz_1e21_V_per_m2": 2.87, "asymmetry": 0.07, "isotope": "2H", "quadrupole_coupling_size_MHz": 0.198, "highest_NQR_line_MHz": 0.152}, "H9": {"Vzz_1e21_V_per_m2": 2.83, "asymmetry": 0.07, "isotope": "2H", "quadrupole_coupling_size_MHz": 0.196, "highest_NQR_line_MHz": 0.15}, "H10": {"Vzz_1e21_V_per_m2": 2.9, "asymmetry": 0.06, "isotope": "2H", "quadrupole_coupling_size_MHz": 0.2, "highest_NQR_line_MHz": 0.153}, "Cl1": {"Vzz_1e21_V_per_m2": 37.9, "asymmetry": 0.18, "Vzz_axis": "towards a neighbouring C", "isotope": "35Cl", "quadrupole_coupling_size_MHz": 74.9, "highest_NQR_line_MHz": 37.7}, "Cl2": {"Vzz_1e21_V_per_m2": 38.1, "asymmetry": 0.17, "Vzz_axis": "towards a neighbouring C", "isotope": "35Cl", "quadrupole_coupling_size_MHz": 75.3, "highest_NQR_line_MHz": 37.9}, "Cl3": {"Vzz_1e21_V_per_m2": 37.9, "asymmetry": 0.17, "Vzz_axis": "towards a neighbouring C", "isotope": "35Cl", "quadrupole_coupling_size_MHz": 74.8, "highest_NQR_line_MHz": 37.6}, "Cl4": {"Vzz_1e21_V_per_m2": 38.0, "asymmetry": 0.17, "Vzz_axis": "towards a neighbouring C", "isotope": "35Cl", "quadrupole_coupling_size_MHz": 75.1, "highest_NQR_line_MHz": 37.8}, "Cl5": {"Vzz_1e21_V_per_m2": 37.9, "asymmetry": 0.18, "Vzz_axis": "towards a neighbouring C", "isotope": "35Cl", "quadrupole_coupling_size_MHz": 74.9, "highest_NQR_line_MHz": 37.6}, "Cl6": {"Vzz_1e21_V_per_m2": 37.9, "asymmetry": 0.18, "Vzz_axis": "towards a neighbouring C", "isotope": "35Cl", "quadrupole_coupling_size_MHz": 74.9, "highest_NQR_line_MHz": 37.6}}}, "structure": {"cell": {"a": 7.179, "b": 8.436, "c": 15.565, "alpha": 85.88, "beta": 77.38, "gamma": 90.2}, "sites": [["C", "2i", -0.0137, 0.2452, 0.0993], ["C", "2i", 0.018, 0.0311, 0.4091], ["C", "2i", 0.03, 0.1223, 0.5519], ["C", "2i", 0.0404, 0.4411, 0.9717], ["C", "2i", 0.0453, 0.1539, 0.4612], ["C", "2i", 0.0553, 0.2824, 0.0068], ["C", "2i", 0.0924, 0.6421, 0.8464], ["C", "2i", 0.1077, 0.4815, 0.8796], ["C", "2i", 0.1366, 0.1682, 0.9496], ["C", "2i", 0.185, 0.3627, 0.8249], ["C", "2i", 0.1976, 0.2079, 0.8597], ["C", "2i", 0.3898, 0.6646, 0.4618], ["C", "2i", 0.4011, 0.6981, 0.3721], ["C", "2i", 0.4198, 0.7535, 0.6065], ["C", "2i", 0.4219, 0.6182, 0.0551], ["C", "2i", 0.4298, 0.783, 0.5141], ["C", "2i", 0.4314, 0.4619, 0.0903], ["C", "2i", 0.4577, 0.8707, 0.6562], ["C", "2i", 0.4507, 0.8496, 0.3327], ["C", "2i", 0.4809, 0.9388, 0.4741], ["C", "2i", 0.4923, 0.6565, 0.9649], ["C", "2i", 0.4919, 0.9719, 0.3822], ["H", "2i", -0.0022, 0.1234, 0.1251], ["H", "2i", 0.1427, 0.6721, 0.7762], ["H", "2i", 0.1521, 0.048, 0.9765], ["H", "2i", 0.2363, 0.3927, 0.7547], ["H", "2i", 0.2559, 0.117, 0.8161], ["H", "2i", 0.347, 0.5466, 0.4923], ["H", "2i", 0.3683, 0.6061, 0.3323], ["H", "2i", 0.3825, 0.6338, 0.6362], ["H", "2i", 0.4506, 0.8466, 0.7263], ["H", "2i", 0.4546, 0.875, 0.2631], ["Cl", "2i", 0.0487, 0.0678, 0.2974], ["Cl", "2i", 0.0731, 0.2697, 0.6154], ["Cl", "2i", 0.09, 0.3441, 0.4149], ["Cl", "2i", 0.32, 0.7609, 0.1222], ["Cl", "2i", 0.3507, 0.4146, 0.2008], ["Cl", "2i", 0.4908, 0.8493, 0.9227]], "relaxed_in": "r²SCAN+rVV10", "starting_structure": "a measured one from the Crystallography Open Database"}, "ground_state": {"method": "r²SCAN+rVV10", "program": "dft", "energy_above_hull_meV_per_atom": 197, "magnetic_order": "none"}, "notes_on_the_results": {"notes": ["By Löwdin's projections, Cl1's p orbital along the axis of Vzz holds 1.24 electrons, and the two across it 1.93 each on average; Cl2's p orbital along the axis of Vzz holds 1.24 electrons, and the two across it 1.93 each on average; Cl4's p orbital along the axis of Vzz holds 1.24 electrons, and the two across it 1.93 each on average. These counts move charge from anions to cations, so they compare only between sites with like neighbours, and to about 0.03 electron. In our tests such counts followed large changes of a gradient, but not always those of about 10%.", "The remaining notes are on the crystal's structure and ground state.", "Its volume ends 5% smaller than in the measured structure from which it began. The calculation leaves out thermal and zero-point expansion."]}, "run_times": {"this_property": ["r²SCAN+rVV10 single point with electric field gradients (76 atoms, 50 k-points): 27 s on 16 vCPUs (AMD EPYC).", "r²SCAN+rVV10 single point (76 atoms, 50 k-points): 49 s on 16 vCPUs (AMD EPYC).", "Together these used 20 vCPU-minutes."]}}